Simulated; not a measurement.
{"formula": "CH6CdCl3N3", "space_group": "Pnma", "property": "relaxed structure and formation energy", "method": {"name": "r²SCAN+rVV10", "program": "dft", "known_error": "On molecular and organic crystals with hydrogen in our tests, none with a Hubbard U, it put 14 formation energies 0.1 eV per atom below their measured enthalpies, and made volumes 5% too small, on average. Its competing phases and elements may have used any of our builds. Put on one zero, their energies agreed within 0.13 meV per atom in nine of ten, but about one magnetic run in fifty ended in another state."}, "notes": ["A learned potential took the relaxation's first steps, and DFT finished it. No distortion of lower symmetry was looked for, except any that an order of spins or orbitals brings, so the crystal may be unstable against one.", "The hull is built from a list of measured and predicted phases of these elements, in the same method. Most of those were relaxed by a learned potential and then loosely by DFT, which in a few left the potential's cell as it was.", "The formation energy leaves out zero-point energy, which matters with so much hydrogen, and in our tests those of compounds rich in N–H bonds lay 0.06 to 0.19 eV per atom below their measured enthalpies.", "The groups are judged by their atoms' distances, and leave out bonds to metals.", "A label such as N1 counts that element's sites, in the structure's order.", "The formation energy is relative to hcp Cd, graphite, N₂ molecules, H₂ molecules and Cl₂ molecules.", "Our list of phases has no other structure of this formula, so none was compared.", "The gap in r²SCAN+rVV10 is typically 20 to 30% too narrow, by our tests."], "caution": "Some of these results are doubtful; see the notes after them.", "values": {"formation_energy_eV_per_atom": -0.683, "energy_above_hull_meV_per_atom": 24, "cohesive_energy_eV_per_atom": 3.64, "band_gap_eV": 4.68, "gap_is_direct": true, "least_direct_gap_eV": 4.68, "density_g_per_cm3": 2.27, "volume_Å3_per_atom": 14.57, "magnetic_order": "none", "covalent_groups_of_non_metals_per_formula_unit": {"CH6N3": 1}, "dimensions_of_bonding": 1, "is_polar": false, "nearest_neighbours_Å": {"N–H": 1.01, "C–N": 1.33, "H–Cl": 2.29, "Cd–Cl": 2.63}, "neighbours": {"Cd": "6 Cl (4 at 2.63 and 2 at 2.65 Å) [CdCl₆ octahedron, angles 85 to 95°]", "C": "3 N at 1.33 Å", "N1 and N2": "2 H at 1.01 Å (116 to 117° apart) and 1 C at 1.33 Å", "H1, H2 and H3": "1 N at 1.01 Å, facing 1 Cl at 2.29 to 2.43 Å (N–H···Cl 157 to 175°)", "Cl1": "2 H at 2.29 Å (bonded to other atoms) and 2 Cd at 2.65 Å (Cd–Cl–Cd 76°)", "Cl2": "1 H at 2.34 Å (bonded to another atom) and 2 Cd at 2.63 Å (Cd–Cl–Cd 77°)"}, "shortest_distances_of_other_pairs_Å": {"Cd–Cd": 3.27}, "lowest_mixture_of_other_formulas": [{"formula": "NH4CdCl3", "space_group": "Pnma", "share_of_atoms": 0.429, "formation_energy_eV_per_atom": -0.954, "structure_is_from": "the Materials Project"}, {"formula": "Cd(NH3)2Cl2", "space_group": "C2/m", "share_of_atoms": 0.262, "formation_energy_eV_per_atom": -0.738, "structure_is_from": "the Materials Project"}, {"formula": "NH4Cl", "space_group": "P-43m", "share_of_atoms": 0.143, "formation_energy_eV_per_atom": -0.706, "structure_is_from": "the Materials Project"}, {"formula": "N2", "space_group": "P4_2/mnm", "share_of_atoms": 0.095, "formation_energy_eV_per_atom": -0.047, "structure_is_from": "the Materials Project"}, {"formula": "C", "share_of_atoms": 0.071}], "energy_above_that_mixture_meV_per_atom": 24}, "structure": {"cell": {"a": 6.535, "b": 8.145, "c": 15.323}, "sites": [["Cd", "4c", 0.0897, 0.25, 0.2498], ["C", "4c", 0.2451, 0.25, 0.5678], ["N", "4c", 0.1943, 0.25, 0.6519], ["N", "8d", 0.2712, 0.1087, 0.5259], ["H", "8d", 0.1896, 0.1446, 0.6867], ["H", "8d", 0.2421, 0.0007, 0.5563], ["H", "8d", 0.2057, 0.6057, 0.9606], ["Cl", "4c", 0.3401, 0.25, 0.1137], ["Cl", "8d", 0.1602, 0.5291, 0.815]], "relaxed_in": "r²SCAN+rVV10", "before_relaxation": {"source": "a calculated one from the Alexandria database", "space_group": "Pnma", "cell": {"a": 6.804, "b": 8.676, "c": 14.991}, "sites": [["Cd", "4c", 0.0196, 0.25, 0.2495], ["C", "4c", 0.2406, 0.25, 0.5837], ["N", "4c", 0.2299, 0.25, 0.6729], ["N", "8d", 0.2459, 0.1164, 0.5391], ["H", "8d", 0.2291, 0.1498, 0.7085], ["H", "8d", 0.2411, 0.0129, 0.5715], ["H", "8d", 0.2471, 0.6132, 0.9712], ["Cl", "4c", 0.2703, 0.25, 0.1122], ["Cl", "8d", 0.2307, 0.5437, 0.819]]}}, "notes_on_the_results": {"notes": ["The crystal's relaxation moved far from the starting structure.", "Through its 6 Cl, Cd shares faces with 2 Cd. Through its 3 N, C shares no corner.", "The strongest bonds, judged by their lengths, form chains and separate CH₆N₃ groups, and the shortest contact between those is H–Cl at 2.29 Å. Between atoms other than H it is N–Cl at 3.30 Å.", "No moments survive from a start with parallel spins.", "The band gap is direct, at Γ."]}, "run_times": {"relaxation_and_ground_state": ["The learned potential PET-MAD, first guess at the structure, which DFT may not use (56 atoms): 11 s on 4 vCPUs (Intel Xeon).", "r²SCAN+rVV10 single point (56 atoms, 12 k-points, spin-polarised): 8 s on 16 vCPUs (AMD EPYC).", "r²SCAN+rVV10 relaxation, 3 runs (56 atoms): from 9 s (12 k-points, 2 steps) to 48 s (12 k-points, 17 steps) on 16 vCPUs (AMD EPYC), summing to 74 s.", "r²SCAN+rVV10 single point with band energies, 2 runs (56 atoms, 12 k-points): 11 s (bands at 4 k-points) and 16 s (bands at 22 k-points) on 16 vCPUs (Intel Xeon).", "Together these used 30 vCPU-minutes."]}}